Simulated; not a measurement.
{"formula": "LiNiAmF6", "space_group": "P-31c", "property": "band gap", "method": {"name": "HSE06, without phonons or spin–orbit coupling", "program": "our DFT code", "known_error": "We have no test on such magnets, and in our tests on four magnetic dioxides of actinides HSE06 missed the measured gap by 0.3 eV on average."}, "notes": ["The least direct gap is taken within one spin.", "With americium this gap may depend on the code: in our one test, of its diiodide, VASP's was 0.4 eV narrower than our DFT code's.", "Excitations within a partly filled d shell can absorb light far below this gap.", "HSE06 with spin–orbit coupling isn't set up here for magnets.", "Spin–orbit coupling, which is left out, splits a partly filled f shell, and may change this gap markedly.", "The remaining notes are on the crystal's structure and ground state.", "Nearly all the compounds of Am from which the hull is built are copies of like elements' compounds, so a missing competing phase is likelier than usual.", "A partly filled 5f shell has several states in r²SCAN, and a calculation can end in one that is up to 0.1 eV per atom above the lowest, with another gap and another ranking of the magnetic orders. In our tests against measurement, r²SCAN bound trivalent americium too weakly, by about 0.8 eV for each Am atom, and tetravalent by 0.4. So it can make americium divalent where it really isn't.", "The ground state's moments on americium are the spins alone, without the orbital moments that spin–orbit coupling brings. In trivalent americium, the usual kind, the orbital moment cancels the spin, so americium may really have no moment.", "r²SCAN puts the filled 5f levels of americium too high and the empty ones too low, so the real gap may be much wider than r²SCAN's, as it was by 1.5 to 2 eV in our tests of three dioxides.", "The ground state's two gaps alone don't show whether spin–orbit coupling has inverted the bands.", "r²SCAN+U can choose the wrong magnetic order, or give one to a crystal that really has none."], "caution": "The crystal's structure or ground state is in some doubt; see the notes after the results.", "structure": {"cell": {"a": 5.138, "c": 10.124}, "sites": [["Li", "2c", "1/3", "2/3", 0.25], ["Ni", "2d", "2/3", "1/3", 0.25], ["Am", "2b", 0, 0, 0], ["F", "12i", 0.0021, 0.3564, 0.6386]], "relaxed_in": "r²SCAN+U (U = 2.4 eV on Ni)", "starting_structure": "a guess, made by putting other elements into another crystal's structure, with its cell estimated from like compounds, by learned potentials and a fit to DFT's volumes"}, "values": {"band_gap_eV": 3.64, "gap_type": "indirect, but nearly direct", "valence_top_at": "M", "conduction_bottom_at": "Γ", "least_direct_gap_eV": 3.66, "least_direct_gap_at": "M", "band_gap_with_spin_orbit_eV": null, "sizes_of_the_largest_moments_within_atomic_spheres_μB": {"Am": 5.42, "Ni": 1.76}}, "ground_state": {"method": "r²SCAN+U", "program": "our DFT code", "energy_above_hull_meV_per_atom": 58, "band_gap_eV": 0.81, "band_gap_with_spin_orbit_eV": 0.55, "magnetic_order": "ferrimagnetic", "kind_of_order_is_decided_in_this_method": false}, "notes_on_the_results": {"notes": ["Both edges belong to the majority spin.", "The remaining notes are on the crystal's structure and ground state.", "The magnetic order is undecided, since the lowest states are too close to rank with confidence.", "The gap depends on the order: in r²SCAN+U and on the same k-points, another state, with opposed spins and no net moment, has a gap that is 0.07 eV wider.", "A distortion to a lower symmetry strains the crystal by up to 2.3% and shifts atoms by up to 0.05 Å, which is averaged out in the structure that is given."]}, "run_times": {"this_property": ["Our DFT code, HSE06 single point with band energies, 2 runs (18 atoms, 30 k-points, bands at 4 k-points, spin-polarised): 3.6 to 4.7 min each on 16 vCPUs (Intel Xeon).", "Our DFT code, PBEsol+U single point, 2 runs (18 atoms, 12 k-points, spin-polarised): 20 to 35 s each on 4 vCPUs (Intel Xeon).", "Our DFT code, PBEsol+U search for the lowest filling of the orbitals (18 atoms, 12 k-points, spin-polarised, light settings): 1.7 min on 4 vCPUs (Intel Xeon).", "Together these used 2.4 vCPU-hours."]}}